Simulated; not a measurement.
{"step": "CH3CH2CH2CH3* → CH3CH2CH2CH2* + H*", "face": "Ru(10-11)", "about": "Part of a network of reactions for the thermal atomic layer deposition of Ru on itself. The slab was cut from the crystal at rev-vdW-DF2's lattice (a = 2.711, c = 4.276 Å), and is 6.5 Å thick, with its lowest 50% of atoms held. In rev-vdW-DF2 its surface energy is 10% above that of the lowest face that was tried, (0001). In rev-vdW-DF2's tests of this slab with Cl, CO and an adatom, a finer k-mesh than the energies' moved an energy of adsorption by up to 0.02 eV (1.0%), a wider cell (where the site was the same) by 0.008 eV (0.4%), and more held layers by 0.09 eV (4.8%), where the percentages are of those energies' mean size.", "method": "Plane-wave PAW DFT in our DFT code. rev-vdW-DF2 made the structures and vibrations, from starts that learned potentials proposed, and r²SCAN+rVV10, optB88-vdW and RPBE are single points on those structures. optB88-vdW is close kin to rev-vdW-DF2, so their agreement shows little, and RPBE has no dispersion, so it binds large fragments too weakly. A star marks what is adsorbed. Each fragment is alone in its cell on a clean face, where a film that grows is crowded and rough. Energies are electronic, with no zero-point energy unless they say so. The slab is Ru56, with its lowest 28 atoms held, in a cell of 0.93 nm² by 25 Å, with a dipole correction. Its k-mesh is 2×2 shifted for structures and 3×3 for energies, which are extrapolated from a Gaussian smearing of 0.2 eV. Each energy had a search for lower electronic states. rev-vdW-DF2's also tested for a magnet, and the other methods have spin only where it found one. Wavenumbers are with the slab held still, so by the reduced mass the stretch of a bond to one of its atoms is too low, by up to about half where that atom is much the lighter. Reactants and products are each at their lowest found, and apart, from runs that aren't among those timed here. Free molecules and solids were relaxed in rev-vdW-DF2 too, in cells and meshes of their own, and each method has one cutoff for them and the slab. Atoms count as bonded within 1.22 times the sum of their covalent radii plus 0.1 Å, and hollows of different stacking aren't told apart.", "search": "The learned potential PET-MAD began 18 scans and 40 guesses with the bonds half made, and refined the lowest, which it also tried at 24 other places. Another learned potential climbed from 32 copies of the lowest tops. DFT tried 3 of the lowest paths, and a lower one may exist. Moves between sites and conformers are taken to be faster than the step. One calculator jumped between all these structures, which is the likely cause of any warning on its trajectory's energy.", "known_errors": ["Against 15 barriers of small molecules on Ru, Rh, Ir and NiAl, derived from measurements (three are those of functionals that match molecular beams, one of them RPBE), the mean absolute error was 0.41 eV (46% of the mean size) in rev-vdW-DF2, 0.50 (55%) in r²SCAN+rVV10, 0.35 (39%) in optB88-vdW and 0.16 (18%) in RPBE. On average rev-vdW-DF2 put the 7 from the gas 0.56 eV (77%) too low, the 5 splittings on the surface 0.29 eV (31%) too low and the 3 recombinations 0.28 eV (22%) too high. In rev-vdW-DF2, 29 differences between them of over 0.2 eV (0.87 on average) were 58% off, and 86% had the right sign. So rev-vdW-DF2 missed our pass mark (0.2 eV and 25%, with differences under 50% off and 85% right in sign). RPBE met it. Trends between faces are barely tested. No measured case had a halogen, a precursor or a large ligand, or was on Mo or a silicide.", "A random 162 steps were searched again on PET-MAD alone, about three times as hard and from another seed. In rev-vdW-DF2 its top was over 0.1 eV lower (about 14% of a typical barrier) in 24, and that much higher in 11. Only 10 of the lower ones were converged saddles that lead to the products, and those were at most 0.5 eV lower.", "As a test of the program alone, VASP made r²SCAN+rVV10 single points on the same structures for 1099 steps of smaller fragments without spin. Its barriers differed from our DFT code's by a mean 0.004 eV (0.6% of their mean size), and by at most 0.03."], "outcome": "The top is a saddle that was converged on DFT's forces, with a negative curvature along its mode. DFT relaxations from its two sides gave the structures before and after it. Those could stop at 0.05 eV/Å, so either may be a shelf and no true minimum.", "top_above_the_reactants_eV": {"rev-vdW-DF2": 0.54, "r²SCAN+rVV10": 0.56, "optB88-vdW": 0.62, "RPBE": 0.72, "range": "0.18 eV, 30% of their mean size (0.08 eV without RPBE)"}, "top_above_the_free_molecule_eV": {"rev-vdW-DF2": -0.06, "r²SCAN+rVV10": -0.23, "optB88-vdW": -0.04, "RPBE": 1.01, "range": "1.24 eV, 370% of their mean size (0.19 eV without RPBE)", "signs": "differ, but only by RPBE's"}, "reaction_energy_eV": {"rev-vdW-DF2": -0.49, "r²SCAN+rVV10": -0.63, "optB88-vdW": -0.26, "RPBE": -0.07, "range": "0.56 eV, 154% of their mean size (0.37 eV without RPBE)", "signs": "agree"}, "rates": {"about": "By transition-state theory, at kT/h over the highest in free energy of the top and the two sides, with no tunnelling, diffusion or count of equivalent paths. Where two fragments meet, a constant is per site, and is to be multiplied by both coverages. The adsorbate's atoms vibrate harmonically on a rigid slab, with imaginary modes and those under 50 cm⁻¹ raised to that, which understates the entropy of what is loosely bound.", "°C": [200, 300, 400], "forward": {"rev-vdW-DF2_zero_point_change_to_the_top_eV": -0.14, "rev-vdW-DF2_prefactor_over_the_top_at_300_°C_per_s": "8.8e+11", "log10_rate_constant_per_s": {"rev-vdW-DF2": [7.7, 8.5, 9.0], "r²SCAN+rVV10": [7.5, 8.3, 8.9], "optB88-vdW": [6.8, 7.8, 8.4], "RPBE": [5.7, 6.8, 7.6], "range": [2.0, 1.7, 1.4], "range_without_RPBE": [0.9, 0.7, 0.6]}}, "backward": {"rev-vdW-DF2_zero_point_change_to_the_top_eV": 0.05, "rev-vdW-DF2_prefactor_over_the_top_at_300_°C_per_s": "2.0e+13", "log10_rate_constant_per_s": {"rev-vdW-DF2": [1.8, 3.8, 5.3], "r²SCAN+rVV10": [0.0, 2.4, 4.0], "optB88-vdW": [3.3, 5.1, 6.4], "RPBE": [4.2, 5.8, 7.0], "range": [4.2, 3.4, 3.0], "range_without_RPBE": [3.3, 2.7, 2.4]}}, "from_the_gas": {"about": "Of an ideal gas that is trapped at every collision, and then either leaves or takes this step, on 15 sites a nm².", "collisions_per_site_and_s_at_10_Pa": [11000.0, 9600.0, 8900.0], "log10_chance_per_collision": {"rev-vdW-DF2": [-2.0, -2.2, -2.4], "r²SCAN+rVV10": [-0.4, -0.8, -1.1], "optB88-vdW": [-2.2, -2.4, -2.5], "RPBE": [-13.4, -11.7, -10.4], "range": [13.0, 10.9, 9.3], "range_without_RPBE": [1.8, 1.6, 1.4]}}}, "in_rev-vdW-DF2": {"apart": {"CH3CH2CH2CH3*": "no bond to the slab", "CH3CH2CH2CH2*": "C to 3 Ru; C to 1 Ru; H to 1 Ru", "H*": "H to 3 Ru"}, "along_the_path": {"before": {"eV_against_the_top_on_the_structures_mesh": -0.54, "parting_C11–H13_Å": 1.13, "bonded": "no bond to the slab"}, "top": {"eV_against_the_top_on_the_structures_mesh": 0.0, "parting_C11–H13_Å": 1.55, "bonded": "H to 1 Ru (×2); C to 1 Ru"}, "after": {"eV_against_the_top_on_the_structures_mesh": -0.7, "parting_C11–H13_Å": 2.88, "bonded": "H to 1 Ru (×2); C to 2 Ru; H to 2 Ru"}}, "at_the_top": {"bonds_to_the_slab_Å": {"H7–Ru(s)": [1.98], "C11–Ru(s)": [2.29], "H13–Ru(s)": [1.71]}, "own_bonds_Å": {"C1–C5": 1.52, "C5–H7": 1.14, "C5–C8": 1.52, "C8–C11": 1.52}, "bader_charge_e": -0.12, "bader_charges_e": {"C1": 0.03, "C5": 0.02, "C8": 0.06, "C11": -0.16}, "work_function_eV": {"clean": 5.2, "with_it": 4.42}, "d_band_centre_of_the_bonded_atoms_when_clean_eV": -1.37, "largest_move_of_a_slab_atom_Å": 0.11, "wavenumbers_cm-1": "875i 34 57 95 105 166 216 247 255 345 420 503 734 776 845 863 965 973 1030 1048 1114 1159 1181 1236 1270 1327 1361 1384 1410 1425 1440 1441 1684 2461 2888 2919 2934 2936 2952 3001 3002 3005", "structure_Å": "C1 0.00 0.00 3.69; H2 -0.35 -0.11 4.73; H3 1.10 -0.01 3.69; H4 -0.33 0.99 3.33; C5 -0.55 -1.12 2.81; H6 -1.65 -1.06 2.76; H7 -0.10 -0.92 1.78; C8 -0.10 -2.52 3.20; H9 -0.36 -2.68 4.26; H10 1.00 -2.58 3.13; C11 -0.75 -3.63 2.39; H12 -0.43 -4.63 2.73; H13 0.29 -3.62 1.23; H14 -1.85 -3.57 2.45; Ru(s) -1.02 -0.86 0.02; Ru(s) -0.99 -3.61 0.11"}}, "notes": ["In RPBE the reactant lies above the free molecule at this structure, so that method's rates here mean little.", "No barrier was sought between the gas and its adsorbed state."], "run_times": ["a search for a fragment's poses with the learned potential PET-MAD (70 atoms): 418 s on 16 vCPUs (AMD EPYC).", "a search for a step's saddles with the learned potential PET-MAD (70 atoms): 614 s on 16 vCPUs (AMD EPYC).", "rev-vdW-DF2 search for a saddle and its ends in our DFT code, with the learned potential PET-MAD choosing the steps (70 atoms): 623 s on 16 vCPUs (AMD EPYC).", "rev-vdW-DF2 relaxation of a slab in our DFT code (56 atoms): 27 s on 16 vCPUs (AMD EPYC).", "rev-vdW-DF2 single point on a slab in our DFT code, with a search for lower electronic states, 3 runs (56 to 70 atoms): 19 to 386 s each on 16 vCPUs (AMD EPYC).", "r²SCAN+rVV10 single point on a slab in our DFT code, with a search for lower electronic states, 2 runs (56 to 70 atoms): 107 to 245 s each on 16 vCPUs (AMD EPYC, Intel Xeon).", "optB88-vdW single point on a slab in our DFT code, with a search for lower electronic states, 2 runs (56 to 70 atoms): 68 to 105 s each on 16 vCPUs (Intel Xeon).", "RPBE single point on a slab in our DFT code, with a search for lower electronic states, 2 runs (56 to 70 atoms): 29 to 91 s each on 16 vCPUs (AMD EPYC, Intel Xeon).", "searches for saddles and their ends with a learned potential, and not DFT (70 atoms): 17 s on one shared H100.", "rev-vdW-DF2 force constants of an adsorbate by finite differences in our DFT code, 3 runs (70 atoms): 243 to 834 s each on 16 vCPUs (AMD EPYC, Intel Xeon)."]}